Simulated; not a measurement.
{"formula": "Ni5RuPt4", "space_group": "P4/mmm", "property": "optical response and colour of a metal", "method": {"name": "r²SCAN", "program": "dft", "known_error": "In our tests on 21 metals, its reflectance near 633 nm missed the measured one by 4 percentage points in the median, but by 19 to 28 in copper, TiN and AuAl₂, and in an earlier test by 38 in VN."}, "notes": ["The spectrum is that of independent particles, without local fields or spin–orbit coupling. The free electrons' damping isn't calculated, but taken as 0.1 eV. The transitions between bands are smeared by 0.1 eV, and their lifetimes, which would smooth peaks and dips, are left out.", "A reflectance is a flat surface's at normal incidence, and the colour is that of its mirror reflection in daylight. They and ε are means over polarisations. The film is free-standing and has that mean ε, and the sunlight is AM1.5G. The sphere is far smaller than the wavelength, and a value for a range is a mean over photon energy.", "These are the figures of the magnetic order that is given, and can change much with that order. The plasma energy and colour can be far off if the moments are false.", "The lowest plasmon is taken as the first energy at which ε₁ rises through zero with an ε₂ under 2, or under 5 if that zero is sharp. The strongest peak of energy loss can lie far higher. Over 8 eV ε₁ often grazes zero, so the plasmon can be many eV wide, and another zero could have counted. Its energy hasn't been tested against measurement.", "The remaining notes are on the crystal's structure and ground state.", "r²SCAN can give a metal moments that are too large, or that the real one lacks, and can choose the wrong order."], "caution": "The crystal's structure or ground state is in some doubt; see the notes after the results.", "values": {"unscreened_plasma_energy_of_free_electrons_eV": 5.72, "least_unscreened_plasma_energy_over_polarisations_eV": 4.45, "polarisation_of_plasmon_and_onset": "across c", "lowest_plasmon_eV": 23.03, "interband_onset_eV": null, "reflectance_percent": {"450 nm": 68, "550 nm": 72, "633 nm": 75, "650 nm": 75}, "permittivity_at_633_nm": {"ε1": -22, "ε2": 26}, "interband_ε2": {"0.5 eV": 141, "0.75 eV": 100, "1 eV": 62, "1.25 eV": 46, "1.5 eV": 37, "2 eV": 24, "3 eV": 13, "5 eV": 4.9}, "plasmonic_quality_−ε1/ε2_at_633_nm": 0.84, "colour_CIELAB": {"L*": 88, "a*": 1, "b*": 3, "C*": 3}, "sunlight_absorbed_by_an_opaque_piece_percent": 24, "daylight_through_a_10_nm_film_percent": 17, "width_of_hyperbolic_range_eV": 0.0, "absorption_of_a_small_sphere_in_water_um2_per_um3": {"400 to 700 nm": 11, "700 to 1350 nm": 2.4}, "mean_interband_ε2_from_800_to_2500_nm": 72}, "structure": {"cell": {"a": 2.684, "c": 17.858}, "sites": [["Ni", "1a", 0, 0, 0], ["Ni", "2g", 0, 0, 0.2022], ["Ni", "2g", 0, 0, 0.4055], ["Ru", "1d", 0.5, 0.5, 0.5], ["Pt", "2h", 0.5, 0.5, 0.1014], ["Pt", "2h", 0.5, 0.5, 0.3033]], "relaxed_in": "r²SCAN", "starting_structure": "a calculated one from the Alexandria database"}, "ground_state": {"method": "r²SCAN", "program": "dft", "energy_above_hull_meV_per_atom": 50, "magnetic_order": "ferromagnetic", "kind_of_order_is_decided_in_this_method": false}, "notes_on_the_results": {"notes": ["The free electrons' plasma energy is 5.72 eV (6.3 across c and 4.4 along c). The plasmon is given for light polarised across c, where the crystal conducts best. That polarisation's ε₁ first rises through zero at 8.03 eV, but with an ε₂ of 2.9 that is too damped to count as a plasmon. With such a loss a zero counts only if its width is under a fifth of its energy, and this one's width is 3.63 eV. The lowest zero that is sharp, or has little loss, is the plasmon at 23.03 eV.", "For light polarised across c, the ε₂ of the transitions between bands is already over 1 at 0.3 eV, the lowest energy that is looked at, so no onset is given. A clear window, in which it stays under 1 just above the plasmon, is looked for only where the plasmon lies under 5 eV.", "The absorption of a small sphere of it in water has no strong, clear peak between 0.5 and 5 eV, but rises to 110 μm² per μm³ by 5 eV. The sphere's plasmon needs ε₁ near −3.5 and a small ε₂.", "From 7.44 eV to 8 eV, the highest that is looked at, ε₁ is negative for one polarisation and positive for another. But to count as hyperbolic it has to be larger in size than ε₂ in both, and no such range is 0.05 eV wide. Within that stretch it comes nearest at 7.78 eV, where ε is −0.45 + 3.0i across c and 0.48 + 3.1i along c.", "The remaining notes are on the crystal's structure and ground state.", "The magnetic order is undecided, since the lowest states are too close to rank with confidence."]}, "run_times": {"this_property": ["r²SCAN single point with independent-particle optics (10 atoms, 676 k-points, 338-point k-mesh for the optics, 186 bands, k·p interpolation between the k-points, spin-polarised): 4.2 min on 4 vCPUs (AMD EPYC)."]}}